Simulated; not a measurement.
{"formula": "Rb3MnH5", "space_group": "I4/mcm", "property": "surface energy and band edges", "of": {"face": "(1 0 0)", "termination": "Rb, with 2 H at 0.45 Å beneath it as cut"}, "method": {"name": "r²SCAN on a slab, with HSE06 for the band edges that are marked so", "program": "dft", "known_error": "Magnets with a gap are untested, and on ten faces of other crystals ionisation energies were on average 0.8 eV too low in r²SCAN and 0.4 eV off in HSE06, and up to 1.7 and 1.1 too low."}, "notes": ["The slab was started in the crystal's magnetic order, and no other was tried at the face.", "The moments are sizes, for each element's outermost atoms, however deep those lie. Each is within a sphere whose radius is about 0.4 of its atom's shortest bond, so a change in that bond at the face changes the value by that alone.", "The cut breaks 21.0 Rb–H (2.90 to 3.31 Å) bonds per nm², for the two new faces together.", "The slab's atoms weren't shaken in DFT, so any distortion that orders the orbitals at the face may have been missed. In our tests with a U on six faces whose ions have a choice of orbitals, shaking lowered two surface energies, by 12 and 23%.", "The slab is bare and stoichiometric. A learned potential (PET-OMat) chose its cut and starting positions, from which r²SCAN relaxed it, with its middle held. A reconstruction may have been missed.", "The remaining notes are on the crystal's structure and ground state.", "r²SCAN can choose the wrong magnetic order, or give one to a crystal that really has none."], "caution": "The crystal's structure or ground state is in some doubt; see the notes after the results.", "structure": {"cell": {"a": 7.91, "c": 12.045}, "sites": [["Rb", "4a", 0, 0, 0.25], ["Rb", "8h", 0.1814, 0.6814, 0], ["Mn", "4b", 0, 0.5, 0.25], ["H", "4c", 0, 0, 0], ["H", "16l", 0.125, 0.625, 0.3393]], "relaxed_in": "r²SCAN", "starting_structure": "a calculated one from the Materials Project", "slab": {"atoms": 90, "thickness_A": 19.8, "surface_cell": {"a": 7.91, "b": 12.05, "gamma": 90.0}}}, "values": {"surface_energy_J_per_m2": 0.22, "ionisation_energy_eV": 3.51, "electron_affinity_eV": 0.69, "ionisation_energy_hse06_eV": 3.97, "electron_affinity_hse06_eV": 0.13, "tensile_surface_stress_averaged_over_directions_N_per_m": 0.1, "outer_atoms_move_out_from_slab_middle_A": {"Rb": -0.1}, "moment_within_spheres_of_topmost_atoms_μB": {"Mn": 3.39}, "their_moment_within_spheres_in_the_crystal_μB": {"Mn": 3.42}}, "ground_state": {"method": "r²SCAN", "program": "dft", "energy_above_hull_meV_per_atom": 0, "magnetic_order": "antiferromagnetic"}, "notes_on_the_results": {"notes": ["Another cut of this face gives 0.33 J/m².", "The remaining notes are on the crystal's structure and ground state.", "Without a U, the gap in r²SCAN of a compound with moments on an open d shell can be several times too narrow."]}, "run_times": {"this_property": ["The learned potential PET-OMat, first guess at the structure, which DFT may not use (18 atoms): 9 s on 4 vCPUs (AMD EPYC).", "The learned potential PET-OMat, screening and relaxations of candidate slabs, 3 runs (at most 96 atoms): from 88 s (1 face) to 7.7 min (12 faces) on 16 vCPUs (AMD EPYC), summing to 12 min.", "r²SCAN relaxation in a fixed cell, 10 runs (spin-polarised, cell with vacuum): from 28 s (36 atoms, 4 k-points, 4 steps) to 2.8 min (108 atoms, 4 k-points, 4 steps) on 16 vCPUs, summing to 12 min.", "r²SCAN single point, 25 runs (spin-polarised): from 18 s (54 atoms, 2 k-points, cell with vacuum) to 19 min (108 atoms, 28 k-points, cell with vacuum) on 16 vCPUs, summing to 57 min.", "r²SCAN single point, 2 runs (18 atoms, spin-polarised): 26 s (36 k-points) and 31 s (45 k-points) on 4 vCPUs (Intel Xeon).", "r²SCAN single point with band energies, 5 runs (spin-polarised, cell with vacuum): from 61 s (54 atoms, 9 k-points, bands at 13 k-points) to 8.6 min (108 atoms, 6 k-points, bands at 17 k-points) on 16 vCPUs, summing to 18 min.", "r²SCAN single point with band energies (18 atoms, 3×3×3 k-mesh, bands at 1 k-point, spin-polarised): 15 s on 4 vCPUs (Intel Xeon).", "HSE06 single point, 6 runs (spin-polarised): from 26 s (18 atoms, 3×3×3 k-mesh) to 3.5 min (72 atoms, 2 k-points, cell with vacuum) on 16 vCPUs (Intel Xeon), summing to 9.8 min.", "Together these used 29 vCPU-hours.", "These runs were for 7 cuts of its faces together."]}}